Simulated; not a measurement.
{"material": "amorphous Ta₁O₁.₅₂N₀.₆₅ on 4H-SiC", "family": "amorphous insulators on GaN and silicon carbide", "design": {"channel": "4H-SiC", "host": "Ta", "guest": null, "share": 0.3, "nitrogen": 0.3}, "what": "one periodic stack of amorphous Ta₁O₁.₅₂N₀.₆₅ and 4H-SiC(0001), with two interfaces", "formula": "Ta30C120H24N22O54Si120", "method": "Quenched from the melt with the learned potential PET-MAD, and partly relaxed in r²SCAN with the channel's inner planes held. The barriers use this stack's line-up, HSE06 edges for the channel, and dielectric-dependent PBE0 edges for the vibrating glass. The channel is two mirrored halves, whose backs are capped with hydrogen and face each other across a gap.", "check_against_measurements": {"summary": "Barriers for holes were compared with 18 photoemission values from three groups, mostly of simple oxides on GaN. A change of insulator within one group's values was 0.63 eV off, against 1.03 eV for predicting no change, but among the metal oxides alone it was hardly better than predicting no change. Barriers for electrons failed the same check (1.6 eV off, no better than no change), and oxynitrides, the interface's own dipole and the other properties are unchecked.", "properties": {"barrier for holes": {"bar": "missed, with an error in a change of 0.63 eV, where 0.5 was allowed and predicting no change gives 1.03", "least_change_taken_as_resolved": "0.65 eV"}}, "failed": {"barrier for electrons": "an error in a change of 1.63 eV, against a bar of 0.50 and 1.60 for predicting no change"}}, "known_limit": "Against 12 measured cases on GaN and SiC, ten of this method's conduction edges were within about 0.8 eV, as often high as low. MgO's was about 3 eV too low, and that of an oxide of Al and Ti 1.5 eV too high. So a change in the barrier for electrons between insulators was no better than predicting none.", "caveats": ["By our own rule, a cell is partly crystallised if its cations' strongest Bragg peak is over half a perfect crystal's. Glassy ones have 0.15 to 0.4 of it, and some lie between.", "The hybrid's gaps of these glasses can miss those of real films by about 2 eV either way. Silica's is 9.9 eV against a measured 8.9 (Afanas'ev and Stesmans, 2000), and MgO's barriers on GaN are 2.3 eV for holes and 0.1 for electrons, against a measured 1.2 and 2.8 (Supardan and colleagues, 2019)."], "quench_ps": 13.8, "partly_crystallised": false, "strongest_bragg_peak_of_the_cations": 0.328, "barriers_ev": {"electrons": -0.183, "holes": 0.866}, "r2scan_gap_at_one_k_point_ev": 2.152, "largest_force_left_ev_angstrom": 0.379, "structure_from_learned_potential": {"lattice_angstrom": [[9.228, 5.328, 0.0], [-9.228, 5.328, 0.0], [0.0, 0.0, 45.471]], "sites_fractional": [["Si", 0.0004, 0.5042, 0.6043], ["Si", 0.1631, 0.8348, 0.6028], ["Si", 0.9997, 0.0022, 0.601], ["Si", 0.1649, 0.3339, 0.6038], ["Si", 0.3262, 0.6672, 0.6041], ["Si", 0.3309, 0.1714, 0.6048], ["Si", 0.5018, 0.5009, 0.6019], ["Si", 0.6619, 0.832, 0.6013], ["Si", 0.4994, 0.0001, 0.6014], ["Si", 0.665, 0.3311, 0.6029], ["Si", 0.8319, 0.6716, 0.603], ["Si", 0.8324, 0.1708, 0.6019], ["C", 0.1637, 0.669, 0.5887], ["C", 0.3317, 0.0029, 0.5904], ["C", 0.1665, 0.1695, 0.5887], ["C", 0.3328, 0.5018, 0.5904], ["C", 0.4951, 0.8316, 0.5888], ["C", 0.4987, 0.3332, 0.5891], ["C", 0.6659, 0.6676, 0.5879], ["C", 0.8308, 0.0012, 0.5891], ["C", 0.6652, 0.1668, 0.5877], ["C", 0.8321, 0.5022, 0.5904], ["C", 0.9984, 0.8344, 0.5882], ["C", 0.0005, 0.3374, 0.5896], ["Si", 0.166, 0.667, 0.5475], ["Si", 0.3329, 0.0009, 0.5479], ["Si", 0.1672, 0.1676, 0.5474], ["Si", 0.333, 0.5003, 0.548], ["Si", 0.4986, 0.8325, 0.5473], ["Si", 0.4995, 0.3329, 0.5475], ["Si", 0.6667, 0.6665, 0.5469], ["Si", 0.8328, 0.0003, 0.5473], ["Si", 0.6664, 0.1668, 0.5469], ["Si", 0.8333, 0.5005, 0.548], ["Si", 0.9997, 0.833, 0.5471], ["Si", 0.0004, 0.3345, 0.5477], ["C", 0.1667, 0.5, 0.5336], ["C", 0.3333, 0.8333, 0.5336], ["C", 0.1667, 1.0, 0.5336], ["C", 0.3333, 0.3333, 0.5336], ["C", 0.5, 0.6667, 0.5336], ["C", 0.5, 0.1667, 0.5336], ["C", 0.6667, 0.5, 0.5336], ["C", 0.8333, 0.8333, 0.5336], ["C", 0.6667, 1.0, 0.5336], ["C", 0.8333, 0.3333, 0.5336], ["C", 0.0, 0.6667, 0.5336], ["C", 0.0, 0.1667, 0.5336], ["Si", 0.1667, 0.5, 0.4919], ["Si", 0.3333, 0.8333, 0.4919], ["Si", 0.1667, 1.0, 0.4919], ["Si", 0.3333, 0.3333, 0.4919], ["Si", 0.5, 0.6667, 0.4919], ["Si", 0.5, 0.1667, 0.4919], ["Si", 0.6667, 0.5, 0.4919], ["Si", 0.8333, 0.8333, 0.4919], ["Si", 0.6667, 1.0, 0.4919], ["Si", 0.8333, 0.3333, 0.4919], ["Si", 0.0, 0.6667, 0.4919], ["Si", 0.0, 0.1667, 0.4919], ["C", 0.1667, 0.6667, 0.4781], ["C", 0.3333, 0.0, 0.4781], ["C", 0.1667, 0.1667, 0.4781], ["C", 0.3333, 0.5, 0.4781], ["C", 0.5, 0.8333, 0.4781], ["C", 0.5, 0.3333, 0.4781], ["C", 0.6667, 0.6667, 0.4781], ["C", 0.8333, 0.0, 0.4781], ["C", 0.6667, 0.1667, 0.4781], ["C", 0.8333, 0.5, 0.4781], ["C", 0.0, 0.8333, 0.4781], ["C", 0.0, 0.3333, 0.4781], ["Si", 0.1667, 0.6667, 0.4365], ["Si", 0.3333, 0.0, 0.4365], ["Si", 0.1667, 0.1667, 0.4365], ["Si", 0.3333, 0.5, 0.4365], ["Si", 0.5, 0.8333, 0.4365], ["Si", 0.5, 0.3333, 0.4365], ["Si", 0.6667, 0.6667, 0.4365], ["Si", 0.8333, 0.0, 0.4365], ["Si", 0.6667, 0.1667, 0.4365], ["Si", 0.8333, 0.5, 0.4365], ["Si", 0.0, 0.8333, 0.4365], ["Si", 0.0, 0.3333, 0.4365], ["C", 1.0, 0.5, 0.4228], ["C", 0.1667, 0.8333, 0.4228], ["C", 0.0, 0.0, 0.4228], ["C", 0.1667, 0.3333, 0.4228], ["C", 0.3333, 0.6667, 0.4228], ["C", 0.3333, 0.1667, 0.4228], ["C", 0.5, 0.5, 0.4228], ["C", 0.6667, 0.8333, 0.4228], ["C", 0.5, 1.0, 0.4228], ["C", 0.6667, 0.3333, 0.4228], ["C", 0.8333, 0.6667, 0.4228], ["C", 0.8333, 0.1667, 0.4228], ["Si", 1.0, 0.5, 0.3812], ["Si", 0.1667, 0.8333, 0.3812], ["Si", 0.0, 0.0, 0.3812], ["Si", 0.1667, 0.3333, 0.3812], ["Si", 0.3333, 0.6667, 0.3812], ["Si", 0.3333, 0.1667, 0.3812], ["Si", 0.5, 0.5, 0.3812], ["Si", 0.6667, 0.8333, 0.3812], ["Si", 0.5, 1.0, 0.3812], ["Si", 0.6667, 0.3333, 0.3812], ["Si", 0.8333, 0.6667, 0.3812], ["Si", 0.8333, 0.1667, 0.3812], ["C", 0.1667, 0.6667, 0.3673], ["C", 0.3333, 0.0, 0.3673], ["C", 0.1667, 0.1667, 0.3673], ["C", 0.3333, 0.5, 0.3673], ["C", 0.5, 0.8333, 0.3673], ["C", 0.5, 0.3333, 0.3673], ["C", 0.6667, 0.6667, 0.3673], ["C", 0.8333, 0.0, 0.3673], ["C", 0.6667, 0.1667, 0.3673], ["C", 0.8333, 0.5, 0.3673], ["C", 0.0, 0.8333, 0.3673], ["C", 0.0, 0.3333, 0.3673], ["H", 0.1667, 0.6667, 0.3438], ["H", 0.3333, 0.0, 0.3438], ["H", 0.1667, 0.1667, 0.3438], ["H", 0.3333, 0.5, 0.3438], ["H", 0.5, 0.8333, 0.3438], ["H", 0.5, 0.3333, 0.3438], ["H", 0.6667, 0.6667, 0.3438], ["H", 0.8333, 0.0, 0.3438], ["H", 0.6667, 0.1667, 0.3438], ["H", 0.8333, 0.5, 0.3438], ["H", 0.0, 0.8333, 0.3438], ["H", 0.0, 0.3333, 0.3438], ["Si", 0.0002, 0.5027, 0.0022], ["Si", 0.1657, 0.8313, 0.999], ["Si", 0.0051, 0.9998, 0.9986], ["Si", 0.1681, 0.3398, 0.9997], ["Si", 0.3396, 0.6713, 0.9998], ["Si", 0.3335, 0.1664, 0.998], ["Si", 0.5027, 0.5038, 0.9994], ["Si", 0.67, 0.8389, 0.0007], ["Si", 0.5018, 0.0025, 1.0], ["Si", 0.667, 0.3334, 0.9983], ["Si", 0.834, 0.6669, 0.0016], ["Si", 0.8367, 0.1714, 0.9995], ["C", 0.1706, 0.6682, 0.0135], ["C", 0.3334, 0.0005, 0.0131], ["C", 0.1692, 0.1707, 0.0122], ["C", 0.3363, 0.5028, 0.0134], ["C", 0.5029, 0.8378, 0.0141], ["C", 0.5007, 0.3349, 0.0121], ["C", 0.6673, 0.6696, 0.014], ["C", 0.8386, 0.0045, 0.0124], ["C", 0.669, 0.1688, 0.0132], ["C", 0.8312, 0.4984, 0.0144], ["C", 0.0015, 0.8339, 0.0142], ["C", 0.0011, 0.3353, 0.0144], ["Si", 0.1678, 0.6674, 0.0553], ["Si", 0.3331, 0.0001, 0.0549], ["Si", 0.1674, 0.1674, 0.0547], ["Si", 0.3338, 0.5003, 0.0552], ["Si", 0.5002, 0.8342, 0.0555], ["Si", 0.5, 0.3335, 0.0546], ["Si", 0.6664, 0.667, 0.0555], ["Si", 0.8346, 0.001, 0.0549], ["Si", 0.6672, 0.1673, 0.0551], ["Si", 0.8323, 0.499, 0.0557], ["Si", 0.0005, 0.8337, 0.0554], ["Si", 0.0, 0.3333, 0.0557], ["C", 0.1667, 0.5, 0.0691], ["C", 0.3333, 0.8333, 0.0691], ["C", 0.1667, 1.0, 0.0691], ["C", 0.3333, 0.3333, 0.0691], ["C", 0.5, 0.6667, 0.0691], ["C", 0.5, 0.1667, 0.0691], ["C", 0.6667, 0.5, 0.0691], ["C", 0.8333, 0.8333, 0.0691], ["C", 0.6667, 1.0, 0.0691], ["C", 0.8333, 0.3333, 0.0691], ["C", 0.0, 0.6667, 0.0691], ["C", 0.0, 0.1667, 0.0691], ["Si", 0.1667, 0.5, 0.1107], ["Si", 0.3333, 0.8333, 0.1107], ["Si", 0.1667, 1.0, 0.1107], ["Si", 0.3333, 0.3333, 0.1107], ["Si", 0.5, 0.6667, 0.1107], ["Si", 0.5, 0.1667, 0.1107], ["Si", 0.6667, 0.5, 0.1107], ["Si", 0.8333, 0.8333, 0.1107], ["Si", 0.6667, 1.0, 0.1107], ["Si", 0.8333, 0.3333, 0.1107], ["Si", 0.0, 0.6667, 0.1107], ["Si", 0.0, 0.1667, 0.1107], ["C", 0.1667, 0.6667, 0.1246], ["C", 0.3333, 0.0, 0.1246], ["C", 0.1667, 0.1667, 0.1246], ["C", 0.3333, 0.5, 0.1246], ["C", 0.5, 0.8333, 0.1246], ["C", 0.5, 0.3333, 0.1246], ["C", 0.6667, 0.6667, 0.1246], ["C", 0.8333, 0.0, 0.1246], ["C", 0.6667, 0.1667, 0.1246], ["C", 0.8333, 0.5, 0.1246], ["C", 0.0, 0.8333, 0.1246], ["C", 0.0, 0.3333, 0.1246], ["Si", 0.1667, 0.6667, 0.1661], ["Si", 0.3333, 0.0, 0.1661], ["Si", 0.1667, 0.1667, 0.1661], ["Si", 0.3333, 0.5, 0.1661], ["Si", 0.5, 0.8333, 0.1661], ["Si", 0.5, 0.3333, 0.1661], ["Si", 0.6667, 0.6667, 0.1661], ["Si", 0.8333, 0.0, 0.1661], ["Si", 0.6667, 0.1667, 0.1661], ["Si", 0.8333, 0.5, 0.1661], ["Si", 0.0, 0.8333, 0.1661], ["Si", 0.0, 0.3333, 0.1661], ["C", 1.0, 0.5, 0.1798], ["C", 0.1667, 0.8333, 0.1798], ["C", 0.0, 0.0, 0.1798], ["C", 0.1667, 0.3333, 0.1798], ["C", 0.3333, 0.6667, 0.1798], ["C", 0.3333, 0.1667, 0.1798], ["C", 0.5, 0.5, 0.1798], ["C", 0.6667, 0.8333, 0.1798], ["C", 0.5, 1.0, 0.1798], ["C", 0.6667, 0.3333, 0.1798], ["C", 0.8333, 0.6667, 0.1798], ["C", 0.8333, 0.1667, 0.1798], ["Si", 1.0, 0.5, 0.2215], ["Si", 0.1667, 0.8333, 0.2215], ["Si", 0.0, 0.0, 0.2215], ["Si", 0.1667, 0.3333, 0.2215], ["Si", 0.3333, 0.6667, 0.2215], ["Si", 0.3333, 0.1667, 0.2215], ["Si", 0.5, 0.5, 0.2215], ["Si", 0.6667, 0.8333, 0.2215], ["Si", 0.5, 1.0, 0.2215], ["Si", 0.6667, 0.3333, 0.2215], ["Si", 0.8333, 0.6667, 0.2215], ["Si", 0.8333, 0.1667, 0.2215], ["C", 0.1667, 0.6667, 0.2354], ["C", 0.3333, 0.0, 0.2354], ["C", 0.1667, 0.1667, 0.2354], ["C", 0.3333, 0.5, 0.2354], ["C", 0.5, 0.8333, 0.2354], ["C", 0.5, 0.3333, 0.2354], ["C", 0.6667, 0.6667, 0.2354], ["C", 0.8333, 0.0, 0.2354], ["C", 0.6667, 0.1667, 0.2354], ["C", 0.8333, 0.5, 0.2354], ["C", 0.0, 0.8333, 0.2354], ["C", 0.0, 0.3333, 0.2354], ["H", 0.1667, 0.6667, 0.2589], ["H", 0.3333, 0.0, 0.2589], ["H", 0.1667, 0.1667, 0.2589], ["H", 0.3333, 0.5, 0.2589], ["H", 0.5, 0.8333, 0.2589], ["H", 0.5, 0.3333, 0.2589], ["H", 0.6667, 0.6667, 0.2589], ["H", 0.8333, 0.0, 0.2589], ["H", 0.6667, 0.1667, 0.2589], ["H", 0.8333, 0.5, 0.2589], ["H", 0.0, 0.8333, 0.2589], ["H", 0.0, 0.3333, 0.2589], ["N", 0.6784, 0.6782, 0.7466], ["N", 0.345, 0.0051, 0.9106], ["Ta", 0.8224, 0.2857, 0.8048], ["Ta", 0.1916, 0.2196, 0.6716], ["O", 0.3621, 0.528, 0.7408], ["Ta", 0.8718, 0.7038, 0.7717], ["O", 0.1575, 0.3605, 0.9636], ["O", 0.4258, 0.3887, 0.8098], ["N", 0.6729, 0.3153, 0.8306], ["N", 0.7358, 0.5286, 0.7886], ["O", 0.7286, 0.0395, 0.6875], ["O", 0.7889, 0.3111, 0.7177], ["O", 0.0108, 0.7312, 0.8043], ["N", 0.6519, 0.3075, 0.6403], ["Ta", 0.8926, 0.0362, 0.7033], ["O", 0.8504, 0.1926, 0.9626], ["O", 0.6461, 0.8092, 0.637], ["N", 0.3573, 0.339, 0.6938], ["O", 0.3345, 0.8038, 0.6885], ["N", 0.626, 0.5708, 0.8605], ["Ta", 0.5075, 0.4999, 0.7247], ["Ta", 0.5242, 0.6824, 0.9412], ["O", 0.3476, 0.5896, 0.8369], ["Ta", 0.8269, 0.7429, 0.8868], ["Ta", 0.1476, 0.9696, 0.9341], ["O", 0.0872, 0.8721, 0.7573], ["N", 0.8908, 0.6083, 0.861], ["O", 0.5161, 0.8329, 0.74], ["Ta", 0.4269, 0.0896, 0.8733], ["N", 0.142, 0.5474, 0.7062], ["Ta", 0.4896, 0.15, 0.9393], ["N", 0.7449, 0.5293, 0.909], ["O", 0.5259, 0.506, 0.6382], ["O", 0.0382, 0.2732, 0.906], ["O", 0.831, 0.6962, 0.6392], ["Ta", 0.655, 0.1372, 0.662], ["Ta", 0.5794, 0.2122, 0.7339], ["O", 0.6426, 0.5136, 0.6885], ["O", 0.5527, 0.8087, 0.7977], ["O", 0.6843, 0.7501, 0.9109], ["Ta", 0.6413, 0.6755, 0.6655], ["O", 0.3418, 0.4051, 0.8832], ["Ta", 0.6971, 0.4447, 0.8685], ["Ta", 0.4651, 0.6058, 0.8695], ["O", 0.028, 0.7172, 0.6861], ["N", 0.4953, 0.6524, 0.6921], ["Ta", 0.0373, 0.6327, 0.835], ["O", 0.6657, 0.2296, 0.7742], ["Ta", 0.3713, 0.691, 0.7157], ["O", 0.5529, 0.8084, 0.8586], ["O", 0.9598, 0.4617, 0.9149], ["O", 0.4134, 0.0277, 0.7417], ["Ta", 0.9658, 0.4554, 0.7325], ["Ta", 0.9281, 0.0241, 0.8232], ["Ta", 0.9996, 0.3429, 0.9401], ["O", 0.0244, 0.9959, 0.9632], ["Ta", 0.5727, 0.345, 0.796], ["N", 0.3294, 0.193, 0.6428], ["Ta", 0.0035, 0.8587, 0.6662], ["O", 0.0836, 0.0732, 0.7965], ["O", 0.1538, 0.8215, 0.9635], ["O", 0.5102, 0.0166, 0.9634], ["O", 0.4664, 0.9868, 0.8447], ["O", 0.408, 0.6479, 0.9074], ["O", 0.9592, 0.3724, 0.7686], ["N", 0.0842, 0.1939, 0.8432], ["N", 0.816, 0.1139, 0.8134], ["O", 0.6625, 0.8403, 0.9645], ["O", 0.6531, 0.316, 0.9619], ["Ta", 0.5074, 0.3185, 0.6671], ["O", 0.8211, 0.1767, 0.6376], ["O", 0.8162, 0.8299, 0.685], ["O", 0.2249, 0.7414, 0.8484], ["N", 0.5397, 0.1842, 0.6907], ["O", 0.9859, 0.4415, 0.8251], ["O", 0.0147, 0.5218, 0.6402], ["O", 0.5819, 0.2479, 0.8953], ["O", 0.9908, 0.4999, 0.9661], ["O", 0.8296, 0.6513, 0.9663], ["O", 0.513, 0.9987, 0.6379], ["O", 0.9247, 0.5971, 0.7423], ["O", 0.3009, 0.6659, 0.6394], ["Ta", 0.1553, 0.6562, 0.6691], ["Ta", 0.2619, 0.2032, 0.8189], ["N", 0.0799, 0.0218, 0.6919], ["O", 0.312, 0.8203, 0.7925], ["N", 0.1185, 0.0685, 0.9042], ["N", 0.3356, 0.1498, 0.9596], ["Ta", 0.4206, 0.7978, 0.8284], ["Ta", 0.1631, 0.2313, 0.882], ["Ta", 0.9045, 0.5948, 0.9336], ["O", 0.8286, 0.0029, 0.7422], ["O", 0.8294, 0.8511, 0.7911], ["O", 0.879, 0.8853, 0.8555], ["N", 0.9905, 0.7802, 0.9131], ["Ta", 0.6717, 0.8367, 0.7642], ["O", 0.1476, 0.8312, 0.6393], ["O", 0.0089, 0.0017, 0.6367], ["N", 0.3106, 0.158, 0.8566], ["Ta", 0.2733, 0.9497, 0.7725], ["O", 0.0245, 0.2276, 0.6948], ["O", 0.1621, 0.325, 0.6396], ["N", 0.5285, 0.3484, 0.7463], ["N", 0.3584, 0.1249, 0.7949], ["O", 0.5075, 0.5227, 0.9625], ["O", 0.3693, 0.6809, 0.9641]]}, "structure_after_r2scan": {"lattice_angstrom": [[9.228, 5.328, 0.0], [-9.228, 5.328, 0.0], [0.0, 0.0, 45.471]], "sites_fractional": [["Si", 0.0022, 0.5038, 0.604], ["Si", 0.1648, 0.8339, 0.6026], ["Si", 0.0023, 0.0013, 0.6011], ["Si", 0.1645, 0.3325, 0.6036], ["Si", 0.3293, 0.668, 0.6036], ["Si", 0.3333, 0.1689, 0.6042], ["Si", 0.5027, 0.4998, 0.6025], ["Si", 0.6631, 0.8303, 0.6021], ["Si", 0.5042, 0.0012, 0.6036], ["Si", 0.6652, 0.33, 0.6039], ["Si", 0.8335, 0.6706, 0.603], ["Si", 0.8335, 0.1696, 0.602], ["C", 0.1655, 0.6685, 0.5885], ["C", 0.3349, 0.0015, 0.5909], ["C", 0.1682, 0.1689, 0.5887], ["C", 0.3336, 0.5008, 0.5907], ["C", 0.4981, 0.8329, 0.5894], ["C", 0.5001, 0.3327, 0.5893], ["C", 0.6668, 0.6665, 0.5883], ["C", 0.8324, 0.0, 0.5897], ["C", 0.6668, 0.167, 0.5883], ["C", 0.8327, 0.5009, 0.591], ["C", 0.9997, 0.8335, 0.5882], ["C", 0.001, 0.3363, 0.5895], ["Si", 0.1663, 0.6669, 0.5474], ["Si", 0.3338, 0.0004, 0.5481], ["Si", 0.1675, 0.1674, 0.5473], ["Si", 0.3333, 0.5, 0.5481], ["Si", 0.4993, 0.8332, 0.5476], ["Si", 0.4998, 0.3328, 0.5477], ["Si", 0.6667, 0.6663, 0.5471], ["Si", 0.8328, 0.9998, 0.5475], ["Si", 0.6664, 0.1667, 0.5473], ["Si", 0.8331, 0.5, 0.5482], ["Si", 0.9998, 0.8327, 0.547], ["Si", 0.0004, 0.3342, 0.5477], ["C", 0.1667, 0.5, 0.5336], ["C", 0.3333, 0.8333, 0.5336], ["C", 0.1667, 1.0, 0.5336], ["C", 0.3333, 0.3333, 0.5336], ["C", 0.5, 0.6667, 0.5336], ["C", 0.5, 0.1667, 0.5336], ["C", 0.6667, 0.5, 0.5336], ["C", 0.8333, 0.8333, 0.5336], ["C", 0.6667, 1.0, 0.5336], ["C", 0.8333, 0.3333, 0.5336], ["C", 0.0, 0.6667, 0.5336], ["C", 0.0, 0.1667, 0.5336], ["Si", 0.1667, 0.5, 0.4919], ["Si", 0.3333, 0.8333, 0.4919], ["Si", 0.1667, 1.0, 0.4919], ["Si", 0.3333, 0.3333, 0.4919], ["Si", 0.5, 0.6667, 0.4919], ["Si", 0.5, 0.1667, 0.4919], ["Si", 0.6667, 0.5, 0.4919], ["Si", 0.8333, 0.8333, 0.4919], ["Si", 0.6667, 1.0, 0.4919], ["Si", 0.8333, 0.3333, 0.4919], ["Si", 0.0, 0.6667, 0.4919], ["Si", 0.0, 0.1667, 0.4919], ["C", 0.1667, 0.6667, 0.4781], ["C", 0.3333, 0.0, 0.4781], ["C", 0.1667, 0.1667, 0.4781], ["C", 0.3333, 0.5, 0.4781], ["C", 0.5, 0.8333, 0.4781], ["C", 0.5, 0.3333, 0.4781], ["C", 0.6667, 0.6667, 0.4781], ["C", 0.8333, 0.0, 0.4781], ["C", 0.6667, 0.1667, 0.4781], ["C", 0.8333, 0.5, 0.4781], ["C", 0.0, 0.8333, 0.4781], ["C", 0.0, 0.3333, 0.4781], ["Si", 0.1667, 0.6667, 0.4365], ["Si", 0.3333, 0.0, 0.4365], ["Si", 0.1667, 0.1667, 0.4365], ["Si", 0.3333, 0.5, 0.4365], ["Si", 0.5, 0.8333, 0.4365], ["Si", 0.5, 0.3333, 0.4365], ["Si", 0.6667, 0.6667, 0.4365], ["Si", 0.8333, 0.0, 0.4365], ["Si", 0.6667, 0.1667, 0.4365], ["Si", 0.8333, 0.5, 0.4365], ["Si", 0.0, 0.8333, 0.4365], ["Si", 0.0, 0.3333, 0.4365], ["C", 1.0, 0.5, 0.4228], ["C", 0.1667, 0.8333, 0.4228], ["C", 0.0, 0.0, 0.4228], ["C", 0.1667, 0.3333, 0.4228], ["C", 0.3333, 0.6667, 0.4228], ["C", 0.3333, 0.1667, 0.4228], ["C", 0.5, 0.5, 0.4228], ["C", 0.6667, 0.8333, 0.4228], ["C", 0.5, 1.0, 0.4228], ["C", 0.6667, 0.3333, 0.4228], ["C", 0.8333, 0.6667, 0.4228], ["C", 0.8333, 0.1667, 0.4228], ["Si", 1.0, 0.5, 0.3812], ["Si", 0.1667, 0.8333, 0.3812], ["Si", 0.0, 0.0, 0.3812], ["Si", 0.1667, 0.3333, 0.3812], ["Si", 0.3333, 0.6667, 0.3812], ["Si", 0.3333, 0.1667, 0.3812], ["Si", 0.5, 0.5, 0.3812], ["Si", 0.6667, 0.8333, 0.3812], ["Si", 0.5, 1.0, 0.3812], ["Si", 0.6667, 0.3333, 0.3812], ["Si", 0.8333, 0.6667, 0.3812], ["Si", 0.8333, 0.1667, 0.3812], ["C", 0.1667, 0.6667, 0.3673], ["C", 0.3333, 0.0, 0.3673], ["C", 0.1667, 0.1667, 0.3673], ["C", 0.3333, 0.5, 0.3673], ["C", 0.5, 0.8333, 0.3673], ["C", 0.5, 0.3333, 0.3673], ["C", 0.6667, 0.6667, 0.3673], ["C", 0.8333, 0.0, 0.3673], ["C", 0.6667, 0.1667, 0.3673], ["C", 0.8333, 0.5, 0.3673], ["C", 0.0, 0.8333, 0.3673], ["C", 0.0, 0.3333, 0.3673], ["H", 0.1667, 0.6667, 0.3438], ["H", 0.3333, 0.0, 0.3438], ["H", 0.1667, 0.1667, 0.3438], ["H", 0.3333, 0.5, 0.3438], ["H", 0.5, 0.8333, 0.3438], ["H", 0.5, 0.3333, 0.3438], ["H", 0.6667, 0.6667, 0.3438], ["H", 0.8333, 0.0, 0.3438], ["H", 0.6667, 0.1667, 0.3438], ["H", 0.8333, 0.5, 0.3438], ["H", 0.0, 0.8333, 0.3438], ["H", 0.0, 0.3333, 0.3438], ["Si", 0.9953, 0.4963, 0.0025], ["Si", 0.1615, 0.8267, 0.9982], ["Si", 0.0026, 0.9966, 0.9986], ["Si", 0.1661, 0.3354, 0.9996], ["Si", 0.3372, 0.6675, 0.9997], ["Si", 0.3306, 0.1625, 0.9981], ["Si", 0.501, 0.4999, 1.0], ["Si", 0.6675, 0.8353, 0.0006], ["Si", 0.4992, 0.9983, 0.9998], ["Si", 0.6627, 0.3286, 0.9986], ["Si", 0.8332, 0.6628, 0.0008], ["Si", 0.8348, 0.1691, 0.9991], ["C", 0.1673, 0.6644, 0.0129], ["C", 0.3303, 0.996, 0.0127], ["C", 0.1668, 0.1674, 0.0123], ["C", 0.3338, 0.4991, 0.0133], ["C", 0.5005, 0.8343, 0.0141], ["C", 0.4977, 0.3312, 0.0124], ["C", 0.667, 0.6667, 0.0136], ["C", 0.8364, 0.0017, 0.0121], ["C", 0.6668, 0.1651, 0.0131], ["C", 0.8281, 0.4947, 0.0146], ["C", 0.9992, 0.8308, 0.0139], ["C", 0.0, 0.3318, 0.0145], ["Si", 0.1673, 0.6669, 0.055], ["Si", 0.3323, 0.9989, 0.0546], ["Si", 0.167, 0.1669, 0.0546], ["Si", 0.3332, 0.4995, 0.0552], ["Si", 0.4998, 0.8337, 0.0554], ["Si", 0.4994, 0.3327, 0.0547], ["Si", 0.6668, 0.6666, 0.0553], ["Si", 0.8341, 0.0005, 0.0547], ["Si", 0.6669, 0.1665, 0.0549], ["Si", 0.8315, 0.4984, 0.0556], ["Si", 0.0001, 0.8331, 0.0551], ["Si", 0.9999, 0.3326, 0.0557], ["C", 0.1667, 0.5, 0.0691], ["C", 0.3333, 0.8333, 0.0691], ["C", 0.1667, 1.0, 0.0691], ["C", 0.3333, 0.3333, 0.0691], ["C", 0.5, 0.6667, 0.0691], ["C", 0.5, 0.1667, 0.0691], ["C", 0.6667, 0.5, 0.0691], ["C", 0.8333, 0.8333, 0.0691], ["C", 0.6667, 1.0, 0.0691], ["C", 0.8333, 0.3333, 0.0691], ["C", 0.0, 0.6667, 0.0691], ["C", 0.0, 0.1667, 0.0691], ["Si", 0.1667, 0.5, 0.1107], ["Si", 0.3333, 0.8333, 0.1107], ["Si", 0.1667, 1.0, 0.1107], ["Si", 0.3333, 0.3333, 0.1107], ["Si", 0.5, 0.6667, 0.1107], ["Si", 0.5, 0.1667, 0.1107], ["Si", 0.6667, 0.5, 0.1107], ["Si", 0.8333, 0.8333, 0.1107], ["Si", 0.6667, 1.0, 0.1107], ["Si", 0.8333, 0.3333, 0.1107], ["Si", 0.0, 0.6667, 0.1107], ["Si", 0.0, 0.1667, 0.1107], ["C", 0.1667, 0.6667, 0.1246], ["C", 0.3333, 0.0, 0.1246], ["C", 0.1667, 0.1667, 0.1246], ["C", 0.3333, 0.5, 0.1246], ["C", 0.5, 0.8333, 0.1246], ["C", 0.5, 0.3333, 0.1246], ["C", 0.6667, 0.6667, 0.1246], ["C", 0.8333, 0.0, 0.1246], ["C", 0.6667, 0.1667, 0.1246], ["C", 0.8333, 0.5, 0.1246], ["C", 0.0, 0.8333, 0.1246], ["C", 0.0, 0.3333, 0.1246], ["Si", 0.1667, 0.6667, 0.1661], ["Si", 0.3333, 0.0, 0.1661], ["Si", 0.1667, 0.1667, 0.1661], ["Si", 0.3333, 0.5, 0.1661], ["Si", 0.5, 0.8333, 0.1661], ["Si", 0.5, 0.3333, 0.1661], ["Si", 0.6667, 0.6667, 0.1661], ["Si", 0.8333, 0.0, 0.1661], ["Si", 0.6667, 0.1667, 0.1661], ["Si", 0.8333, 0.5, 0.1661], ["Si", 0.0, 0.8333, 0.1661], ["Si", 0.0, 0.3333, 0.1661], ["C", 1.0, 0.5, 0.1798], ["C", 0.1667, 0.8333, 0.1798], ["C", 0.0, 0.0, 0.1798], ["C", 0.1667, 0.3333, 0.1798], ["C", 0.3333, 0.6667, 0.1798], ["C", 0.3333, 0.1667, 0.1798], ["C", 0.5, 0.5, 0.1798], ["C", 0.6667, 0.8333, 0.1798], ["C", 0.5, 1.0, 0.1798], ["C", 0.6667, 0.3333, 0.1798], ["C", 0.8333, 0.6667, 0.1798], ["C", 0.8333, 0.1667, 0.1798], ["Si", 1.0, 0.5, 0.2215], ["Si", 0.1667, 0.8333, 0.2215], ["Si", 0.0, 0.0, 0.2215], ["Si", 0.1667, 0.3333, 0.2215], ["Si", 0.3333, 0.6667, 0.2215], ["Si", 0.3333, 0.1667, 0.2215], ["Si", 0.5, 0.5, 0.2215], ["Si", 0.6667, 0.8333, 0.2215], ["Si", 0.5, 1.0, 0.2215], ["Si", 0.6667, 0.3333, 0.2215], ["Si", 0.8333, 0.6667, 0.2215], ["Si", 0.8333, 0.1667, 0.2215], ["C", 0.1667, 0.6667, 0.2354], ["C", 0.3333, 0.0, 0.2354], ["C", 0.1667, 0.1667, 0.2354], ["C", 0.3333, 0.5, 0.2354], ["C", 0.5, 0.8333, 0.2354], ["C", 0.5, 0.3333, 0.2354], ["C", 0.6667, 0.6667, 0.2354], ["C", 0.8333, 0.0, 0.2354], ["C", 0.6667, 0.1667, 0.2354], ["C", 0.8333, 0.5, 0.2354], ["C", 0.0, 0.8333, 0.2354], ["C", 0.0, 0.3333, 0.2354], ["H", 0.1667, 0.6667, 0.2589], ["H", 0.3333, 0.0, 0.2589], ["H", 0.1667, 0.1667, 0.2589], ["H", 0.3333, 0.5, 0.2589], ["H", 0.5, 0.8333, 0.2589], ["H", 0.5, 0.3333, 0.2589], ["H", 0.6667, 0.6667, 0.2589], ["H", 0.8333, 0.0, 0.2589], ["H", 0.6667, 0.1667, 0.2589], ["H", 0.8333, 0.5, 0.2589], ["H", 0.0, 0.8333, 0.2589], ["H", 0.0, 0.3333, 0.2589], ["N", 0.6589, 0.6366, 0.7487], ["N", 0.3339, 0.0083, 0.9094], ["Ta", 0.8017, 0.2049, 0.7892], ["Ta", 0.1975, 0.2074, 0.6673], ["O", 0.3474, 0.5199, 0.7405], ["Ta", 0.8442, 0.6329, 0.7627], ["O", 0.1562, 0.351, 0.9626], ["O", 0.4104, 0.3553, 0.8113], ["N", 0.5831, 0.2511, 0.8397], ["N", 0.7475, 0.4659, 0.7925], ["O", 0.7283, 0.0234, 0.6887], ["O", 0.8284, 0.3197, 0.69], ["O", 0.0025, 0.6975, 0.7947], ["N", 0.6488, 0.3075, 0.6418], ["Ta", 0.8895, 0.0228, 0.7068], ["O", 0.8524, 0.1943, 0.9626], ["O", 0.6479, 0.8051, 0.6381], ["N", 0.3488, 0.3278, 0.6928], ["O", 0.3371, 0.8036, 0.6894], ["N", 0.5866, 0.5299, 0.868], ["Ta", 0.4846, 0.4766, 0.7254], ["Ta", 0.5222, 0.6732, 0.9418], ["O", 0.3128, 0.5423, 0.8341], ["Ta", 0.8167, 0.7145, 0.8887], ["Ta", 0.1482, 0.9755, 0.933], ["O", 0.0146, 0.8108, 0.7498], ["N", 0.8541, 0.5708, 0.8553], ["O", 0.5212, 0.829, 0.7415], ["Ta", 0.4147, 0.0763, 0.8693], ["N", 0.148, 0.5404, 0.7025], ["Ta", 0.4836, 0.1423, 0.9392], ["N", 0.774, 0.5209, 0.9096], ["O", 0.5247, 0.5019, 0.639], ["O", 0.98, 0.2416, 0.9029], ["O", 0.8348, 0.6948, 0.6395], ["Ta", 0.6797, 0.147, 0.6657], ["Ta", 0.4804, 0.1456, 0.7382], ["O", 0.6323, 0.5012, 0.6904], ["O", 0.5057, 0.7512, 0.7969], ["O", 0.6908, 0.739, 0.9134], ["Ta", 0.6378, 0.6683, 0.6661], ["O", 0.2738, 0.376, 0.881], ["Ta", 0.6702, 0.4127, 0.872], ["Ta", 0.4286, 0.5717, 0.8687], ["O", 0.0391, 0.7231, 0.6871], ["N", 0.4959, 0.6503, 0.6931], ["Ta", 0.9454, 0.5434, 0.823], ["O", 0.6182, 0.1695, 0.7709], ["Ta", 0.3758, 0.6925, 0.7164], ["O", 0.4979, 0.7667, 0.8565], ["O", 0.029, 0.5028, 0.9166], ["O", 0.2991, 0.9769, 0.7398], ["Ta", 0.9639, 0.3947, 0.7191], ["Ta", 0.8992, 0.9546, 0.82], ["Ta", 0.005, 0.3403, 0.9391], ["O", 0.0226, 0.993, 0.9631], ["Ta", 0.5504, 0.3009, 0.8004], ["N", 0.334, 0.1855, 0.6429], ["Ta", 0.9993, 0.8505, 0.6666], ["O", 0.0751, 0.9758, 0.8007], ["O", 0.143, 0.8107, 0.9622], ["O", 0.5029, 0.0068, 0.9631], ["O", 0.3806, 0.9169, 0.8461], ["O", 0.4039, 0.6233, 0.908], ["O", 0.9256, 0.2893, 0.7578], ["N", 0.0475, 0.148, 0.8356], ["N", 0.7785, 0.0217, 0.7994], ["O", 0.6583, 0.8344, 0.9646], ["O", 0.6399, 0.3054, 0.9626], ["Ta", 0.5143, 0.3097, 0.6699], ["O", 0.8258, 0.1755, 0.6378], ["O", 0.8154, 0.8144, 0.6864], ["O", 0.1426, 0.6361, 0.8333], ["N", 0.5376, 0.1743, 0.696], ["O", 0.9001, 0.3394, 0.8189], ["O", 0.0194, 0.5228, 0.6399], ["O", 0.5738, 0.2332, 0.8983], ["O", 0.978, 0.4829, 0.9667], ["O", 0.8367, 0.6462, 0.9655], ["O", 0.5301, 0.0108, 0.6397], ["O", 0.8905, 0.5141, 0.7376], ["O", 0.3087, 0.67, 0.6391], ["Ta", 0.1635, 0.6607, 0.6677], ["Ta", 0.2401, 0.1672, 0.8186], ["N", 0.0722, 0.0253, 0.6911], ["O", 0.2857, 0.8049, 0.7889], ["N", 0.1053, 0.0723, 0.9046], ["N", 0.3289, 0.1437, 0.9597], ["Ta", 0.3568, 0.7388, 0.825], ["Ta", 0.1042, 0.2016, 0.8781], ["Ta", 0.9389, 0.6088, 0.9343], ["O", 0.8186, 0.9563, 0.7436], ["O", 0.8023, 0.7837, 0.7929], ["O", 0.8461, 0.8494, 0.8556], ["N", 0.9945, 0.7849, 0.9114], ["Ta", 0.6562, 0.804, 0.7691], ["O", 0.1472, 0.8274, 0.6391], ["O", 0.0192, 0.0022, 0.6368], ["N", 0.2798, 0.1315, 0.8569], ["Ta", 0.1872, 0.8985, 0.7765], ["O", 1.0, 0.2254, 0.7082], ["O", 0.1547, 0.3186, 0.6398], ["N", 0.4797, 0.3148, 0.7479], ["N", 0.3434, 0.0978, 0.7925], ["O", 0.5065, 0.5153, 0.9631], ["O", 0.3663, 0.6729, 0.9641]]}, "definitions": "The barrier for holes is the channel's valence edge less the insulator's, and that for electrons is the insulator's conduction edge less the channel's. By our own rule, the glass's valence edge passes over one filled level for every 20 anions, which in oxides usually puts it 0.2 to 0.7 eV under the highest, and with nitrogen can put it further. Its conduction edge passes over up to as many empty levels that are spread over fewer than ten atoms.", "run_times": ["r²SCAN and HSE06 on the channel's crystal (8 atoms): 8 s on 16 vCPUs (Intel Xeon).", "melt, quench and vibrations of the glass with PET-MAD, 6 runs (98 atoms): 1,614 to 2,679 s each on 4 vCPUs (AMD EPYC).", "r²SCAN relaxation of the glass in the DFT code, 6 runs (98 atoms): 198 to 735 s each on 16 vCPUs (AMD EPYC, Intel Xeon).", "levels of the glass in the DFT code, once with HSE06 and twice with dielectric-dependent PBE0, 6 runs (98 atoms): 195 to 745 s each on 16 vCPUs (AMD EPYC, Intel Xeon).", "melt and quench of the insulator on the channel with PET-MAD, 10 runs (274 atoms): 684 to 1,624 s each on 16 vCPUs (AMD EPYC, Intel Xeon).", "r²SCAN relaxation of the stack in the DFT code, 10 runs (370 atoms): 190 to 437 s each on 16 vCPUs (AMD EPYC, Intel Xeon)."]}